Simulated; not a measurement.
{"material": "amorphous Ta₈₉Si₁₁ oxide", "family": "optical oxide films and glasses", "design": {"base": "Ta", "second": "Si", "second_percent": 11, "third": null, "third_percent": 0, "fourth": null, "fourth_percent": 0}, "nominal_atomic_percent": {"O": 70.97, "Si": 3.19, "Ta": 25.83}, "method": "One cell of this glass, which learned potentials quenched from the melt and DFT then relaxed. One cell's values scatter about the glass's. Springs kept the hot anions from pairing. So fast a quench leaves more disorder than a real glass has, and the composition may really crystallise or unmix. VASP then calculated the cells in r²SCAN+rVV10 at one k-point, without spin. A cell counts as relaxed if no force is over 0.15 eV/Å. A learned potential proposes how the ions follow a strain or a field, and directions in which it slides are pinned. That can leave one cell's modulus a fifth too high. The moduli are Voigt's averages, an upper bound. Neighbours are counted within 1.32 times the cation's usual distance to its three nearest anions, and their means are over the cations. The mean bond length averages each kind of bond's median. The formation energy is from the elements' crystals and molecules, whose runs had their own cutoff and k-meshes, with no correction. The electrons' responses are plain r²SCAN's. The spectrum is of independent electrons on a finer mesh, with the empty bands raised by HSE06's shift. Tauc's line is fitted where α is 30,000 to 200,000 per cm, and no gap is given where it ends well below the cells' lowest transitions. The index is at 633 nm, from ε∞ in a finite field, with that spectrum's dispersion.", "check_against_measurements": {"summary": "Against measurements on dense films and bulk glasses of oxides and oxynitrides, this method's mean error, and its root-mean-square error in a change, were: density 1% low and 5% (45 cases); Young's modulus 18% low and 21% (29 cases); index 1% high and 3% (34 cases); dielectric constant κ 3% low and 37% (76 cases); Tauc gap 13% low and 23% (31 cases, and 1 with no value). Over amorphous materials of all sorts, they were 1% high and 2% for 50 bond lengths, and 1% high and 13% for 53 coordination numbers. No formation energy or thermal conductivity was compared.", "properties": {"density": {"bar": "met", "least_change_taken_as_resolved": "12%"}, "Young's modulus": {"bar": "missed, with an error in a change of 21% (23% among films), against a bar of 11% and 64% for predicting no change", "least_change_taken_as_resolved": "26%"}, "refractive index": {"bar": "missed, with an error in a change of 4.1% among films, against a bar of 3.5% and 19% for predicting no change", "least_change_taken_as_resolved": "7%"}, "dielectric constant κ": {"bar": "missed, with an error in a change of 37% (45% among films), against a bar of 15% and 90% for predicting no change", "least_change_taken_as_resolved": "57%"}, "Tauc gap": {"bar": "missed, with an error in a change of 23%, against a bar of 9% and 39% for predicting no change", "least_change_taken_as_resolved": "26%"}, "mean bond length": {"bar": "missed, with an error in a change of 2.7% among films, against a bar of 2% and 22% for predicting no change", "least_change_taken_as_resolved": "4%"}, "mean coordination number": {"bar": "missed, with an error in a change of 13% (15% among films), against a bar of 10% and 69% for predicting no change", "least_change_taken_as_resolved": "17%"}}}, "atoms_in_the_cell": {"O": 71, "Si": 3, "Ta": 26}, "density_g_per_cm3": 6.668, "youngs_modulus_gpa": 70.933, "mean_coordination": 5.207, "mean_bond_length_angstrom": 1.912, "formation_energy_ev_per_atom": -2.998, "bulk_modulus_gpa": 41.893, "shear_modulus_gpa": 29.123, "failures": [], "structure_from_the_learned_potential": {"cubic_cell_side_angstrom": 11.392, "positions_angstrom": {"O": [[0.324, 8.015, 2.152], [0.545, 0.805, 4.103], [8.071, 3.875, 1.696], [5.723, 10.438, 5.9], [11.036, 10.376, 6.06], [0.95, 6.18, 4.246], [6.506, 1.071, 4.419], [11.236, 2.8, 5.535], [8.318, 8.9, 7.603], [2.996, 3.5, 8.358], [7.843, 6.296, 3.596], [8.268, 6.346, 11.194], [3.455, 5.398, 10.721], [0.281, 0.62, 0.558], [10.865, 7.402, 7.559], [10.386, 2.882, 11.121], [2.912, 7.041, 2.09], [2.911, 9.935, 6.459], [1.181, 9.802, 10.767], [4.094, 1.298, 9.741], [8.126, 3.535, 5.091], [9.517, 1.726, 2.386], [6.066, 3.881, 3.718], [1.349, 4.076, 10.414], [1.557, 9.369, 4.105], [3.493, 9.754, 9.035], [9.831, 10.253, 11.302], [1.279, 1.255, 9.75], [1.981, 3.808, 4.244], [6.452, 10.934, 11.254], [5.894, 5.893, 6.834], [9.687, 8.262, 5.236], [9.595, 1.093, 6.693], [3.367, 7.936, 4.856], [8.83, 8.286, 2.251], [1.299, 1.13, 7.176], [5.679, 9.009, 2.714], [7.469, 1.898, 9.63], [10.87, 9.915, 8.664], [6.539, 7.197, 9.388], [5.494, 2.013, 0.336], [4.128, 5.528, 4.727], [8.425, 6.192, 7.549], [7.092, 2.091, 7.111], [3.796, 10.844, 0.7], [10.604, 10.444, 2.465], [3.971, 2.03, 3.071], [10.527, 5.295, 5.896], [0.397, 2.817, 1.85], [5.896, 11.029, 8.639], [9.92, 0.932, 9.325], [4.611, 3.01, 5.571], [10.239, 5.65, 9.686], [10.484, 7.734, 11.232], [0.728, 5.047, 8.036], [2.034, 7.188, 9.611], [5.673, 0.038, 2.196], [3.936, 10.485, 4.056], [5.04, 8.278, 7.262], [10.387, 5.333, 0.919], [3.988, 4.575, 2.093], [6.748, 8.522, 0.241], [3.159, 6.028, 7.468], [10.055, 4.306, 3.35], [7.689, 9.986, 4.029], [2.667, 2.133, 0.674], [4.066, 8.285, 0.179], [6.95, 7.844, 5.541], [5.872, 6.136, 0.5], [3.918, 0.758, 7.253], [9.504, 3.649, 8.032]], "Si": [[2.955, 9.553, 4.919], [9.868, 6.267, 11.097], [6.867, 7.071, 10.977]], "Ta": [[2.66, 8.789, 10.316], [4.201, 1.244, 1.376], [0.08, 4.374, 4.61], [11.355, 0.865, 5.954], [3.818, 3.774, 3.942], [0.993, 2.485, 11.282], [5.423, 9.701, 0.992], [2.79, 1.661, 8.424], [9.937, 3.539, 1.394], [1.663, 7.598, 3.356], [8.199, 8.171, 4.196], [11.055, 11.054, 10.155], [10.139, 9.023, 7.105], [10.234, 8.936, 1.316], [5.978, 0.895, 10.1], [7.825, 4.48, 3.476], [10.221, 5.525, 7.797], [6.99, 7.396, 7.515], [6.45, 2.582, 5.424], [8.773, 1.992, 8.157], [4.064, 5.999, 0.924], [11.108, 0.839, 2.408], [4.627, 10.313, 7.394], [2.248, 5.227, 9.043], [4.307, 6.671, 6.21], [5.892, 10.639, 3.967]]}}, "structure_relaxed_by_dft": {"cubic_cell_side_angstrom": 11.385, "positions_angstrom": {"O": [[0.374, 8.069, 2.078], [0.602, 0.738, 4.091], [8.027, 3.889, 1.656], [5.698, 10.437, 5.908], [11.066, 10.339, 6.037], [0.892, 6.164, 4.125], [6.504, 1.101, 4.43], [11.105, 2.731, 5.366], [8.31, 8.88, 7.598], [3.022, 3.531, 8.322], [7.725, 6.315, 3.563], [8.279, 6.307, 11.189], [3.516, 5.37, 10.689], [0.257, 0.631, 0.566], [10.869, 7.39, 7.526], [10.381, 2.87, 11.117], [2.938, 7.039, 2.06], [2.909, 9.952, 6.42], [1.164, 9.785, 10.811], [4.097, 1.353, 9.743], [8.095, 3.588, 5.093], [9.504, 1.753, 2.408], [6.022, 3.867, 3.71], [1.394, 4.065, 10.417], [1.557, 9.368, 4.077], [3.454, 9.755, 9.043], [9.801, 10.262, 11.282], [1.292, 1.239, 9.761], [1.969, 3.791, 4.277], [6.448, 10.916, 11.244], [5.896, 5.885, 6.829], [9.622, 8.231, 5.222], [9.57, 1.034, 6.699], [3.379, 7.94, 4.832], [8.838, 8.27, 2.254], [1.261, 1.213, 7.16], [5.8, 8.981, 2.758], [7.478, 1.902, 9.644], [10.849, 9.913, 8.649], [6.54, 7.173, 9.397], [5.485, 2.009, 0.376], [4.101, 5.52, 4.728], [8.43, 6.175, 7.533], [7.093, 2.111, 7.125], [3.8, 10.782, 0.721], [10.542, 10.461, 2.462], [3.96, 1.994, 3.108], [10.588, 5.25, 5.901], [0.385, 2.846, 1.867], [5.856, 11.043, 8.656], [9.94, 0.947, 9.334], [4.588, 3.02, 5.602], [10.247, 5.633, 9.68], [10.462, 7.742, 11.2], [0.75, 5.058, 8.046], [2.056, 7.186, 9.664], [5.695, 0.014, 2.194], [3.959, 10.465, 4.0], [5.049, 8.287, 7.295], [10.419, 5.327, 0.92], [3.965, 4.538, 2.101], [6.801, 8.51, 0.256], [3.173, 6.073, 7.47], [9.964, 4.352, 3.327], [7.743, 10.043, 4.081], [2.653, 2.061, 0.707], [4.123, 8.274, 0.187], [6.885, 7.861, 5.54], [5.893, 6.129, 0.535], [3.885, 0.762, 7.265], [9.543, 3.629, 8.007]], "Si": [[2.961, 9.558, 4.878], [9.882, 6.257, 11.094], [6.886, 7.049, 10.985]], "Ta": [[2.671, 8.797, 10.366], [4.202, 1.2, 1.413], [0.054, 4.356, 4.545], [11.339, 0.85, 5.928], [3.81, 3.754, 3.957], [0.992, 2.488, 11.298], [5.465, 9.667, 1.018], [2.772, 1.692, 8.428], [9.89, 3.542, 1.389], [1.67, 7.6, 3.317], [8.133, 8.185, 4.174], [11.06, 11.037, 10.154], [10.135, 9.008, 7.082], [10.227, 8.945, 1.302], [5.971, 0.917, 10.122], [7.782, 4.499, 3.449], [10.223, 5.507, 7.796], [6.986, 7.393, 7.522], [6.441, 2.616, 5.447], [8.783, 1.979, 8.161], [4.083, 5.963, 0.926], [11.098, 0.849, 2.424], [4.593, 10.305, 7.415], [2.281, 5.24, 9.036], [4.321, 6.689, 6.187], [5.928, 10.657, 4.0]]}}, "run_times": ["melt and quench on the learned potential PET-MAD-S 1.6, 5 runs (100 atoms): 4,510 to 5,148 s each on 4 vCPUs (AMD EPYC, Intel Xeon).", "r²SCAN+rVV10 relaxation in VASP, 6 runs (100 to 103 atoms): 278 to 1,186 s each on 16 vCPUs (AMD EPYC, Intel Xeon).", "r²SCAN response to a field in VASP, 4 runs (100 to 103 atoms): 1,064 to 2,287 s each on 16 vCPUs (AMD EPYC, Intel Xeon).", "r²SCAN response to a field in VASP (again, by damped steps, as the Born charges had missed their sum rule), 3 runs (100 atoms): 3,144 to 5,110 s each on 16 vCPUs (AMD EPYC).", "r²SCAN+rVV10 force constants in VASP, 4 runs (100 to 103 atoms): 480 to 1,070 s each on 16 vCPUs (AMD EPYC, Intel Xeon).", "r²SCAN+rVV10 elastic constants in VASP, 6 runs (100 to 103 atoms): 805 to 1,182 s each on 16 vCPUs (AMD EPYC, Intel Xeon).", "HSE06 levels in VASP, 4 runs (100 to 103 atoms): 197 to 302 s each on 16 vCPUs (AMD EPYC, Intel Xeon).", "r²SCAN optical spectrum in VASP, 4 runs (100 to 103 atoms): 574 to 918 s each on 16 vCPUs (AMD EPYC, Intel Xeon).", "melt and quench on the learned potential PET-MAD-S 1.6 (with VASP's single points, to correct its pressure) (103 atoms): 8,124 s on 4 vCPUs (AMD EPYC)."]}